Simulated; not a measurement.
{"formula": "Zr2Pd4Al3", "space_group": "C2/m", "property": "optical response and colour of a metal", "method": {"name": "r²SCAN", "program": "dft", "known_error": "In our tests on 21 metals, its reflectance near 633 nm missed the measured one by 4 percentage points in the median, but by 19 to 28 in copper, TiN and AuAl₂, and in an earlier test by 38 in VN."}, "notes": ["The spectrum is that of independent particles, without local fields or spin–orbit coupling. The free electrons' damping isn't calculated, but taken as 0.1 eV. The transitions between bands are smeared by 0.1 eV, and their lifetimes, which would smooth peaks and dips, are left out.", "A reflectance is a flat surface's at normal incidence, and the colour is that of its mirror reflection in daylight. They and ε are means over polarisations. The film is free-standing and has that mean ε, and the sunlight is AM1.5G. The sphere is far smaller than the wavelength, and a value for a range is a mean over photon energy.", "The lowest plasmon is taken as the first energy at which ε₁ rises through zero with an ε₂ under 2, or under 5 if that zero is sharp. The strongest peak of energy loss can lie far higher. Over 8 eV ε₁ often grazes zero, so the plasmon can be many eV wide, and another zero could have counted. Its energy hasn't been tested against measurement."], "structure": {"cell": {"a": 7.946, "b": 4.585, "c": 8.392, "beta": 99.14}, "sites": [["Zr", "4i", 0.3719, 0, 0.2317], ["Pd", "4i", 0.0508, 0, 0.3419], ["Pd", "4i", 0.3027, 0, 0.9062], ["Al", "2a", 0, 0, 0], ["Al", "4i", 0.2706, 0, 0.592]], "relaxed_in": "r²SCAN", "starting_structure": "a calculated one from the Alexandria database"}, "values": {"unscreened_plasma_energy_of_free_electrons_eV": 3.08, "least_unscreened_plasma_energy_over_polarisations_eV": 2.87, "polarisation_of_plasmon_and_onset": "in the direction in which the crystal conducts best", "lowest_plasmon_eV": 14.32, "interband_onset_eV": null, "reflectance_percent": {"450 nm": 43, "550 nm": 42, "633 nm": 48, "650 nm": 48}, "permittivity_at_633_nm": {"ε1": 1.4, "ε2": 15}, "interband_ε2": {"0.5 eV": 76, "0.75 eV": 43, "1 eV": 29, "1.25 eV": 21, "1.5 eV": 18, "2 eV": 15, "3 eV": 13, "5 eV": 11}, "colour_CIELAB": {"L*": 72, "a*": 3, "b*": 0, "C*": 3}, "sunlight_absorbed_by_an_opaque_piece_percent": 47, "daylight_through_a_10_nm_film_percent": 32, "width_of_hyperbolic_range_eV": 0.0, "absorption_of_a_small_sphere_in_water_um2_per_um3": {"400 to 700 nm": 15, "700 to 1350 nm": 6.7}, "mean_interband_ε2_from_800_to_2500_nm": 34}, "ground_state": {"method": "r²SCAN", "program": "dft", "energy_above_hull_meV_per_atom": 97, "magnetic_order": "none"}, "notes_on_the_results": {"notes": ["The free electrons' plasma energy is 3.08 eV (3.3 at 28° from c, 3.1 along b and 2.9 at 19° from a). The plasmon is given for light polarised in the direction in which the crystal conducts best. That polarisation's ε₁ first rises through zero at 1.72 eV, but with an ε₂ of 18 that is too damped to count as a plasmon. The lowest zero that is sharp, or has little loss, is the plasmon at 14.32 eV.", "For light polarised in the direction in which the crystal conducts best, the ε₂ of the transitions between bands is already over 1 at 0.3 eV, the lowest energy that is looked at, so no onset is given. A clear window, in which it stays under 1 just above the plasmon, is looked for only where the plasmon lies under 5 eV.", "At 633 nm, depending on the polarisation, the reflectance runs from 45 to 52%, a contrast of 7 points.", "The absorption of a small sphere of it in water has no strong, clear peak between 0.5 and 5 eV, but rises to 48 μm² per μm³ by 5 eV. The sphere's plasmon needs ε₁ near −3.5 and a small ε₂.", "From 4.14 eV to 4.86 eV, ε₁ is negative for one polarisation and positive for another, and that is the widest of several such stretches. But to count as hyperbolic it has to be larger in size than ε₂ in both, and no such range is 0.05 eV wide. Within that stretch it comes nearest at 4.36 eV, where ε is −1.3 + 12i along b and 1.3 + 11i at 3° from a."]}, "run_times": {"this_property": ["r²SCAN single point with independent-particle optics (9 atoms, 384 k-points, 192-point k-mesh for the optics, 130 bands, k·p interpolation between the k-points): 3.4 min on 4 vCPUs (Intel Xeon)."]}}